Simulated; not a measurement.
{"formula": "C10H16CdN2O4S4", "space_group": "P-1", "property": "refractive index and optical absorption", "method": {"name": "r²SCAN+rVV10 by independent particles, moved to HSE06's gap, without excitons, local fields, phonons or spin–orbit coupling", "program": "dft", "known_error": "In our tests on 54 crystals with direct gaps over 1.2 eV, it missed the refractive index measured below the gap by 3% on average, while Abbe numbers were about a quarter too high, and absorption near the edge was often only half the measured."}, "notes": ["Local fields would lower the index and the absorption most for light polarised perpendicular to its chains.", "Coordinates of k are in the reciprocal axes of the conventional cell.", "The remaining notes are on the crystal's structure and ground state.", "The gap in r²SCAN+rVV10 is typically 20 to 30% too narrow, by our tests."], "values": {"refractive_index_at_long_wavelengths": 1.73, "electronic_permittivity": 3.01, "refractive_index_at_589_nm": 1.76, "refractive_index_at_589_nm_by_polarisation": {"at 21° from c": 1.66, "at 53° from b": 1.69, "nearly perpendicular to the bc plane": 1.93}, "birefringence_at_long_wavelengths": 0.243, "birefringence_at_589_nm": 0.27, "abbe_number": 37, "onset_of_direct_absorption_at_1_per_μm_eV": 5.54, "onset_above_band_gap_eV": 0.15, "onset_of_direct_absorption_at_10_per_μm_eV": 6.01, "direct_absorption_at_589_nm_per_μm": 0, "efficiency_of_an_ideal_solar_cell_0.5_μm_thick_by_direct_absorption_percent": 0.0}, "structure": {"cell": {"a": 5.957, "b": 8.532, "c": 9.362, "alpha": 121.98, "beta": 99.22, "gamma": 93.58}, "sites": [["N", "2i", 0.3613, 0.1417, 0.1524], ["H", "2i", 0.018, 0.4406, 0.8013], ["H", "2i", 0.0156, 0.74, 0.4233], ["H", "2i", 0.3079, 0.4932, 0.3434], ["H", "2i", 0.3468, 0.4775, 0.0785], ["H", "2i", 0.4296, 0.1066, 0.7016], ["H", "2i", 0.3781, 0.4193, 0.778], ["H", "2i", 0.4388, 0.7326, 0.4727], ["H", "2i", 0.4215, 0.761, 0.0759], ["Cd", "1a", 0, 0, 0], ["C", "2i", 0.0993, 0.6773, 0.3148], ["C", "2i", 0.3315, 0.6228, 0.3466], ["C", "2i", 0.4435, 0.6007, 0.202], ["C", "2i", 0.4311, 0.7788, 0.2009], ["C", "2i", 0.4382, 0.807, 0.8038], ["O", "2i", -0.0102, 0.8138, 0.1203], ["O", "2i", 0.2145, 0.0366, 0.423], ["S", "2i", 0.1609, 0.729, 0.7355], ["S", "2i", 0.1673, 0.8497, 0.2677]], "relaxed_in": "r²SCAN+rVV10", "starting_structure": "a measured one from the Crystallography Open Database"}, "ground_state": {"method": "r²SCAN+rVV10", "program": "dft", "energy_above_hull_meV_per_atom": 218, "magnetic_order": "none"}, "notes_on_the_results": {"notes": ["Every transition is moved up by 0.84 eV, which makes the least direct gap 5.39 eV, as in HSE06. That is also its band gap.", "The transition across r²SCAN+rVV10's least direct gap, at the zone-boundary point k = (0, 0.5, 0), is forbidden or nearly so: its Kane energy 2|p|²/m is under 0.01 eV. The first transition at that point whose mean Kane energy is 1 eV or more lies 0.53 eV higher.", "Some polarisation reaches 1 per μm at 5.52 eV, and at 6.09 eV all of them do, a spread of 0.56 eV. The first polarisation lies at 25° from a and the last at 24° from b, 82° apart. In between, the strongest absorption falls back to 2.0 per μm, at 5.74 eV.", "Up to 12 eV, the mean ε₂, smoothed, has peaks of 5.6 at 6.4 eV and 3.1 at 9.6 eV.", "The onsets share the error of HSE06's gap. In our tests on crystals other than halides to which it gave 4 to 6 eV, HSE06 missed 14 measured band gaps by 0.4 eV on average, nearly always too narrow, and 28 edges of absorption by as much, either way.", "The remaining notes are on the crystal's structure and ground state.", "Its volume ends 8% smaller than in the measured structure from which it began. The calculation leaves out thermal and zero-point expansion."]}, "run_times": {"this_property": ["HSE06 single point with band energies (37 atoms, 18 k-points, bands at 7 k-points): 25 s on 16 vCPUs (AMD EPYC).", "r²SCAN+rVV10 single point with independent-particle optics, 2 runs (37 atoms, 45 k-points): 20 s (1 k-point for the optics, 62 empty bands) and 3.8 min (93 empty bands) on 16 vCPUs (AMD EPYC).", "Together these used 72 vCPU-minutes."]}}